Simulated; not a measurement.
{"formula": "ScZr3N", "space_group": "P2_1/c", "property": "plasma frequency and Fermi velocity", "method": {"name": "r²SCAN", "program": "The DFT code and BoltzTraP2 26.3.1", "known_error": "In our tests on 28 metals, its plasma frequencies missed the measured ones by 13% in the median and were mostly too high, most of all in the magnets Fe and FeSn, at 1.7 and 2.6 times the measured."}, "notes": ["BoltzTraP2 interpolated the bands from 2941 irreducible k-points. The sums over the Fermi surface are at 300 K, without spin–orbit coupling. The plasma frequency is Drude's, unscreened. All electrons are taken to have one mean free path λ, which isn't calculated. Correlations that make electrons heavier are left out.", "These are the figures of the magnetic order that is given, and can change much with that order."], "caution": "The crystal's structure or ground state is in some doubt; see the notes after the results.", "values": {"plasma_frequency_eV": 1.74, "rms_fermi_velocity_1e5_m_per_s": 1.63, "resistivity_times_mean_free_path_1e-16_ohm_m2": 28.6, "lowest_plasma_frequency_eV": 1.48, "highest_plasma_frequency_eV": 2.08, "resistivity_times_mean_free_path_along_best_axis_1e-16_ohm_m2": 21.3, "resistivity_times_mean_free_path_along_worst_axis_1e-16_ohm_m2": 37.1, "spin_polarisation_of_current_percent": -14}, "structure": {"cell": {"a": 8.453, "b": 5.679, "c": 8.356, "beta": 103.11}, "sites": [["Sc", "4e", 0.0644, 0.0814, 0.1874], ["Zr", "4e", 0.1925, 0.5895, 0.0586], ["Zr", "4e", 0.322, 0.0777, 0.9361], ["Zr", "4e", 0.4441, 0.5821, 0.8159], ["N", "4e", 0.438, 0.7478, 0.562]], "relaxed_in": "r²SCAN", "starting_structure": "a calculated one from the Alexandria database"}, "ground_state": {"method": "r²SCAN", "program": "dft", "energy_above_hull_meV_per_atom": 97, "magnetic_order": "ferromagnetic", "kind_of_order_is_decided_in_this_method": false}, "notes_on_the_results": {"notes": ["The plasma frequency is 2.08 eV at 13° from [101], 1.61 along b and 1.48 at 14° from [10−1], with a root mean square of 1.74.", "The resistivity times λ is 21.3 × 10⁻¹⁶ Ω m² at 13° from [101], 32.4 along b and 37.1 at 14° from [10−1], with a harmonic mean of 28.6.", "The mean plasma frequency is 1.14 eV for the majority spin and 1.32 eV for the minority spin, which add in squares. In these sums the two spins have 0.34 and 0.51 states per eV and atom, with root-mean-square velocities of 1.68 and 1.59 × 10⁵ m/s. With one relaxation time, the current's spin polarisation is 14%, in favour of the minority spin.", "The remaining notes are on the crystal's structure and ground state.", "The magnetic order is undecided, since a rougher run with opposed spins, which are slight within the atomic spheres, ended near or below parallel spins and wasn't followed up. DFT often gives a metal weak moments that the real one lacks, so this one's may not be real."]}, "run_times": {"this_property": ["r²SCAN single point with band energies, 16 runs (20 atoms, 240 k-points, spin-polarised): from 84 s (bands at 368 k-points) to 2.6 min (bands at 410 k-points) on 16 vCPUs (AMD EPYC), summing to 34 min.", "BoltzTraP2, band interpolation and Boltzmann transport, 5 runs (20 atoms): from 5 s (25 bands, 63 irreducible k-points) to 53 s (26 bands, 2,941 irreducible k-points) on 4 vCPUs (Intel Xeon), summing to 79 s.", "Together these used 9.2 vCPU-hours."]}}